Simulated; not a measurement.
{"formula": "V3Sn", "space_group": "Pm-3n", "property": "an error bar on a formation energy", "method": {"name": "BEEF-vdW's ensemble, starting from the crystal as relaxed in r²SCAN", "program": "VASP 6.6.1", "settings": {"compare": "elements"}, "run_in": "BEEF-vdW", "as_run": ["Energies in BEEF-vdW, by VASP. Each spread is one standard deviation over its ensemble of functionals, with the structures and densities held.", "The crystal was relaxed again in BEEF-vdW, from its ground state's magnetic order, and its volume fell by 3.4% and it lost its moments."], "by_quantity": ["formation energy: BEEF-vdW, with its ensemble's spread"], "in_general": "The crystal, its elements and competing phases are relaxed in BEEF-vdW, which has an ensemble of variants (Wellendorff et al., 2012). All variants are GGAs with the same dispersion, so their spread misses shared errors. Of our 124 nonmagnetic compounds, 65% had a measured enthalpy within one spread. BEEF-vdW's formation enthalpies averaged 0.18 eV per atom too shallow for insulators, 0.12 for carbides, nitrides and borides, and about right for intermetallics. VASP gives the energies, their parts, forces and stresses, and ASE makes the ensemble's members from the parts. Our own scripts step the structures to their minima, take differences between phases, and work out the members' spread and shares."}, "notes": ["Energies in BEEF-vdW, by VASP. Each spread is one standard deviation over its ensemble of functionals, with the structures and densities held.", "It wasn't set against any competing phase.", "All the ensemble's functionals are GGAs, so its spread leaves out what a U or exact exchange would do to d or f electrons with moments. Our 124 test compounds had no moments."], "structure": {"cell": {"a": 5.026}, "sites": [["V", "6c", 0.25, 0, 0.5], ["Sn", "2a", 0, 0, 0]], "relaxed_in": "r²SCAN", "starting_structure": "a measured one from the Crystallography Open Database"}, "values": {"formation_energy_in_BEEF-vdW_in_eV_per_atom": -0.042, "spread_of_the_formation_energy_over_BEEF-vdW's_ensemble_in_eV_per_atom": 0.121}, "notes_on_the_results": {"notes": ["The crystal was relaxed again in BEEF-vdW, from its ground state's magnetic order, and its volume fell by 3.4% and it lost its moments.", "Formation energy: −0.042 eV per atom, with a spread of 0.121, from bcc V (space group Im-3m) and grey Sn (space group Fd-3m)."], "on_the_method": {"uncertainty_of_the_calculation": {"formation energy": "0.12 eV per atom"}}}, "run_times": {"this_calculation": ["VASP, BEEF-vdW single point, 2 runs (8 atoms, spin-polarised): 80 s (54 k-points, light settings) and 11 min (500 k-points) on 16 vCPUs (AMD EPYC).", "The learned potential PET-OMat, finite-difference Hessian to precondition DFT's relaxation, 3 runs (8 atoms): 7 to 9 s each on 4 vCPUs (AMD EPYC), summing to 24 s.", "VASP, BEEF-vdW relaxation, 3 runs (8 atoms): from 5.1 min (500 k-points, 5 steps) to 15 min (175 k-points, spin-polarised, 8 steps) on 16 vCPUs, summing to 33 min.", "VASP, BEEF-vdW single point with its error ensemble, 3 runs: from 22 s (1 atom, 20×20×20 k-mesh) to 91 s (8 atoms, 500 k-points) on 16 vCPUs (AMD EPYC), summing to 2.4 min.", "Together these used 13 vCPU-hours."]}}